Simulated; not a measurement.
{"formula": "SrNi2Zn", "space_group": "R3m", "property": "relaxed structure and formation energy", "method": {"name": "r²SCAN", "program": "dft", "known_error": "On alloys and other crystals with few anions or none in our tests, it missed measured formation enthalpies by 0.05 eV per atom and volumes by 1.5% on average. Its competing phases and elements may have used any of our builds. Put on one zero, their energies agreed within 0.13 meV per atom in nine of ten, but about one magnetic run in fifty ended in another state."}, "notes": ["A learned potential took the relaxation's first steps, and DFT finished it. No distortion of lower symmetry was looked for, except any that an order of spins or orbitals brings, so the crystal may be unstable against one.", "The hull is built from a list of measured and predicted phases of these elements, in the same method. Most of those were relaxed by a learned potential and then loosely by DFT, which in a few left the potential's cell as it was.", "In our tests the cohesive energies of 22 transition metals missed by 0.4 eV per atom on average, and a compound carries its elements' errors in proportion.", "The states at the Fermi level are averaged over about 0.1 eV.", "A label such as Ni1 counts that element's sites, in the structure's order.", "The formation energy is relative to fcc Sr (ferromagnetic in r²SCAN, unlike the real metal; the moments lower that metal by about 8 meV per Sr atom), ferromagnetic fcc Ni and hcp Zn."], "caution": "Some of these results are doubtful; see the notes after them.", "structure": {"cell": {"a": 4.111, "c": 15.828}, "sites": [["Sr", "3a", 0, 0, 0], ["Ni", "3a", 0, 0, 0.1875], ["Ni", "3a", 0, 0, 0.504], ["Zn", "3a", 0, 0, 0.8124]], "relaxed_in": "r²SCAN", "before_relaxation": {"source": "a calculated one from the Alexandria database", "space_group": "R3m", "cell": {"a": 4.166, "c": 15.86}, "sites": [["Sr", "3a", 0, 0, 0], ["Ni", "3a", 0, 0, 0.1887], ["Ni", "3a", 0, 0, 0.5059], ["Zn", "3a", 0, 0, 0.8114]]}}, "values": {"formation_energy_eV_per_atom": -0.134, "energy_above_hull_meV_per_atom": 36, "cohesive_energy_eV_per_atom": 3.28, "band_gap_eV": 0.0, "states_at_fermi_level_per_eV_per_atom": 0.74, "unenhanced_sommerfeld_coefficient_mJ_per_K2_per_mol_of_atoms": 1.74, "density_g_per_cm3": 5.82, "volume_Å3_per_atom": 19.3, "magnetic_order": "none", "kind_of_order_is_decided_in_this_method": false, "list_of_orders": [{"order": "spins opposed in all of the Ni1–Ni2 pairs at 5.07 Å (0.3 μB on Ni)", "energy_meV_per_magnetic_atom": -0.9}, {"order": "parallel spins (0.3 μB on Ni)", "energy_meV_per_magnetic_atom": 0}, {"order": "no moments", "energy_meV_per_magnetic_atom": 1.3}], "dimensions_of_bonding": 3, "is_polar": true, "nearest_neighbours_Å": {"Ni–Ni": 2.39, "Ni–Zn": 2.41, "Sr–Ni": 2.97}, "neighbours": {"Sr": "10 Ni at 2.97 to 3.60 Å and 4 Zn (1 at 2.97 and 3 at 3.31 Å)", "Ni1": "3 Ni at 2.39 Å, 3 Zn at 2.46 Å and 4 Sr (1 at 2.97 and 3 at 3.31 Å)", "Ni2": "3 Ni at 2.39 Å, 3 Zn at 2.41 Å and 6 Sr (3 at 3.50 and 3 at 3.60 Å)", "Zn": "6 Ni (3 at 2.41 and 3 at 2.46 Å) and 4 Sr (1 at 2.97 and 3 at 3.31 Å)"}, "lowest_mixture_of_other_formulas": [{"formula": "Sr2Ni3", "space_group": "P-3m1", "share_of_atoms": 0.427, "formation_energy_eV_per_atom": -0.048, "structure_is_from": "OQMD"}, {"formula": "SrNi2Zn3", "space_group": "Cmcm", "share_of_atoms": 0.402, "formation_energy_eV_per_atom": -0.267, "structure_is_from": "OQMD"}, {"formula": "SrNi9Zn4", "space_group": "I4/mcm", "share_of_atoms": 0.171, "formation_energy_eV_per_atom": -0.166, "structure_is_from": "Alexandria"}], "energy_above_that_mixture_meV_per_atom": 22}, "notes_on_the_results": {"notes": ["The crystal lies 36 meV per atom above another structure of this formula, one from OQMD in space group R-3m. That structure has a formation energy of −0.170 eV per atom and 19.2 Å³ per atom, and is listed with 4 atoms in its primitive cell. On its own mesh of k-points, that structure's gap is zero in r²SCAN.", "The magnetic order is undecided, since the lowest states are too close to rank with confidence. One of them has a net moment of 0.5 μB per formula unit, and the values are for another.", "This is the lowest state found from nine collinear starts. The list's distances and energies, per Ni, are from rougher runs with fewer k-points, on the structure relaxed from parallel spins. With the two compared states relaxed and with the full k-points, this state lies 1.2 meV per Ni below parallel spins."]}, "run_times": {"relaxation_and_ground_state": ["The learned potential PET-OMat, first guess at the structure, which DFT may not use (4 atoms): 10 s on 4 vCPUs (AMD EPYC).", "r²SCAN single point, 8 runs: from 8 s (4 atoms, 196 k-points, spin-polarised) to 37 s (8 atoms, 392 k-points, spin-polarised, light settings) on 4 vCPUs, summing to 2.6 min.", "r²SCAN single point, 5 runs (8 atoms, spin-polarised): from 11 s (392 k-points, light settings) to 35 s (1,728 k-points) on 16 vCPUs (Intel Xeon), summing to 94 s.", "r²SCAN relaxation, 4 runs (4 atoms): from 9 s (675 k-points, spin-polarised, 4 steps) to 39 s (2,560 k-points, spin-polarised, 7 steps) on 16 vCPUs, summing to 1.7 min.", "r²SCAN single point with band energies (4 atoms, 675 k-points, bands at 264 k-points): 16 s on 4 vCPUs (AMD EPYC).", "Together these used 65 vCPU-minutes."]}}